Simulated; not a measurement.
{"property": "core-level binding energies and their shifts (XPS)", "surface": "bare InP(110)", "species": "What this step leaves on the surface.", "step": "Dissociative adsorption, on bare InP(110): HfCl₄ dissociates at its bond to Cl", "equation": "HfCl₄ → HfCl₃* + Cl*", "notation": "A star marks what is bound to the surface.", "molecules": ["HfCl₄, hafnium tetrachloride"], "structure_from": "r²SCAN+rVV10 in our DFT code relaxed it, after a search with a learned potential. In that functional the step's energy is -1.07 eV, where a negative one is downhill. That doesn't show that the step occurs, and the product may have lower forms.", "series": ["Core levels after a step on several surfaces: HfCl₄ dissociates at its bond to Cl, changing the surface", "Core levels after a step on bare InP(110): MCl₄ dissociates at its bond to Cl, changing the central atom M", "Core levels after a step on bare InP(110): HfL₄ dissociates at its bond to L, changing the ligand L"], "slab": "The slab was cut from the bulk crystal, with 5 atomic layers and a bare, relaxed back. The lowest 2 are held. Here its cell has 30 In, 30 P, Hf and 4 Cl in all, on 1.47 nm², which makes 0.68 of the added species per nm².", "definition": "A binding energy is the energy that takes one electron out of that atom's core shell, with the other electrons relaxed and the nuclei held, as in the main line of an X-ray photoelectron spectrum (XPS). It counts from the clean face's vacuum level, with the substrate's own lines held where they are on the clean face, as spectra are aligned in practice. A measured spectrum counts from the sample's Fermi level, and so lies several eV lower, so it's the distances between the lines here, the substrate's included, that compare with one. A shift is this line less the other, so that a positive one is a higher binding energy. Its initial-state part is the change in the depth of the shell's Kohn–Sham level without a hole, and its final-state part is the rest, which is negative where the hole is better screened. Satellites, multiplets and vibrations are left out.", "method": "Plane-wave PAW DFT in VASP 6.6.1, in r²SCAN, HSE06 and PBEsol, all on that one structure, with a cutoff of 450 eV, real-space projectors, Gaussian smearing of 0.05 eV, a shifted 2×2 mesh, and the Coulomb kernel cut off across the vacuum. The PAW files are In_d, P_GW, Hf_sv_GW and Cl_GW. Each energy is the difference of two self-consistent total energies, with and without the hole (ΔSCF). The hole is spherical and has no spin, and the rest of the core is frozen. The runs have no spin. The electron leaves the slab. Our own classical correction turns the thin slab, with a hole in every cell, into a thick solid with one hole. It treats the hole as a charge in a layered dielectric (after Komsa and Pasquarello, Phys. Rev. Lett. 110, 095505, 2013), whose permittivity is the slab's own answer to a field in r²SCAN. With a hole the bands' fillings are held, with few or no empty bands, so VASP's warnings of too few bands and of their order are expected. The energy is minimised until a step gains under 3 meV, or for at most 16 steps (twice, if those still gain over 30), in PBEsol from the ground state's orbitals, and then in each other functional from the last one's. That aims at the state which grows out of the ground state, though where the hole pulls an empty level down, electrons can drift into it. HSE06 took one point of that mesh, plus r²SCAN's change from there to the whole mesh. Charges are Bader's, from critic2, and count the hole's own. They're only a rough guide to a shift, since a hole makes its atom's basin swell, and the border between two atoms of one element moves easily. So a species' gain of Bader electrons overstates what the hole draws from the slab, most of all where its atom is bonded to the surface. A bond here is a distance within about 0.4 Å of the sum of two covalent radii.", "scale": "The calculation gives only differences, so each functional is made to match one measured line of each element, which no shift depends on: Hf 4f7/2 at 14.2 eV from the Fermi level in hafnium (as given by the X-Ray Data Booklet), with HSE06 made to match r²SCAN on HfCl4 gas instead; Cl 2p3/2 at 207.39 eV in HCl gas (as given by Beach, 1985); In 3d5/2 at 443.9 eV from the Fermi level in indium (as given by the X-Ray Data Booklet), with HSE06 made to match r²SCAN on InMe3 gas instead; P 2p3/2 at 137.04 eV in PH3 gas (our estimate from the 136.87 eV of Perry et al., 1974, on a later calibration). ", "known_errors": "Our lab check was on bare and ended faces of Si, Ge, diamond and SiC, small organic molecules on Si and Ge, and bare III–V faces. r²SCAN missed 31 measured shifts between two lines of one element in one sample by 0.12 eV on average, or 25% of their mean size (HSE06 by 0.12 eV and PBEsol by 0.14 eV), and by 0.6 at most, and had the right sign in 24 of the 25 of 0.2 eV or more. It missed 6 distances between lines of unlike elements by 0.17 eV on average, or 0.06% (HSE06 by 0.16 eV and PBEsol by 0.24 eV), and by 0.3 at most. In a change of those from one species or surface to another it missed by 0.23 eV, or 25% of the changes' mean size. That met our own marks. It had no case like this one, with such a species on this sort of substrate, so these values' errors may be larger. A transition metal's own line in a compound is less sure: r²SCAN missed 6 measured shifts of Ti, Cr, Fe and Co between gases by 0.45 eV on average, or 18% (HSE06 by 0.30 eV). The scale of Hf and In is set in a metallic crystal, and carries over to other materials less well. On such scales r²SCAN's binding energies of gases were off from measurements by -0.1 to +0.1 eV for Sn, -1.2 to -0.3 eV for Ti, -1.1 to -0.3 eV for Cr, +0.3 to +0.4 eV for Fe and +0.2 to +0.9 eV for Co (at most 0.3%), and no other element was tested. A distance between such a line and another element's has that error too, and shifts between like compounds should be surer. On the molecules by which we chose the PAW files, r²SCAN's shifts differed on average from those of all-electron PySCF, whose whole core relaxes, by 0.04 eV for Hf (2%; 3 molecules; 0.25 eV in the final-state part alone), 0.09 eV for Cl (3%; 7 molecules; 0.03 eV in the final-state part alone), 0.04 eV for In (2%; 3 molecules; 0.08 eV in the final-state part alone) and 0.25 eV for P (7%; 6 molecules; 0.10 eV in the final-state part alone). In tests on a few insulators and semiconductors, a line moved by 0.03 eV on average and 0.16 at most with the holes twice as far apart, at the same coverage (21 holes, in PBEsol); by 0.03 eV on average and 0.10 at most with a thicker slab (9 holes, in PBEsol); by 0.01 eV on average and 0.08 at most with a finer k-mesh (15 holes, in PBEsol); by 0.03 eV on average and 0.13 at most with a cutoff of 600 eV and exact projectors (9 holes, in r²SCAN). Between our thin slabs of one compound, the distance of the substrate's own lines from each other varies by up to about 0.4 eV (0.7 in SrTiO₃). No shift of a surface species from a free molecule was checked against measurements, and such a one also has the error of the face's vacuum level. The lines are for this coverage, and include the field of the species in the other cells. In three PBEsol tests outside metals, a quarter of the coverage moved a line by 0.14 to 0.37 eV, or 14 to 27% of the species' change to the vacuum level. A line also depends on its structure: bonds 0.02 Å shorter moved one molecule's Hf 4f by 0.22 eV.", "substrate": {"about": "Its own lines are of a hole on one atom near the clean slab's middle, which is only 4 Å under its outermost atoms, moved by their initial-state shifts to the mean of that element's atoms there.", "binding_energy_eV": {"In 3d5/2": {"r²SCAN": 449.21, "HSE06": 449.18, "PBEsol": 449.12}, "P 2p3/2": {"r²SCAN": 133.32, "HSE06": 133.34, "PBEsol": 133.51}}, "electronic_permittivity_in_the_slab's_middle_in_r²SCAN": 10.0, "change_of_the_vacuum_level_from_the_clean_face's_in_r²SCAN_eV": 0.16}, "lines": [{"line": "Hf 4f7/2", "atom": "Hf1", "which_is": "Hf in Cl3Hf, bonded to 3 Cl, and to P of the surface", "atoms_like_it_with_itself": 1, "bond_lengths_ang": {"Cl": [2.28, 2.34, 2.34], "surface P": [2.48]}, "height_over_the_clean_face's_outermost_heavy_atom_ang": 1.7, "doubt": "Its energy was slow to settle, probably as electrons drifted into a level that the hole pulls down. So every functional's value may include some or all of that transfer, and a measured line may be split, or lie higher. ", "binding_energy_eV": {"r²SCAN": 22.13, "HSE06": 22.17, "PBEsol": 21.71}, "shifts": [{"from": "free HfCl4's Hf bonded to 4 Cl", "eV": {"r²SCAN": -2.14, "HSE06": -2.1, "PBEsol": -2.18}, "initial-state_part_in_r²SCAN_eV": 0.11, "final-state_part_in_r²SCAN_eV": -2.25}], "in_r²SCAN": {"bader_charge_without_and_with_the_hole_e": [2.17, 2.0], "species'_gain_of_bader_electrons_with_the_hole": 0.69, "correction_for_the_hole's_images_already_included_eV": 2.19}}, {"line": "Cl 2p3/2", "atom": "Cl2", "which_is": "Cl, bonded to In of the surface", "atoms_like_it_with_itself": 1, "bond_lengths_ang": {"surface In": [2.38]}, "height_over_the_clean_face's_outermost_heavy_atom_ang": 1.6, "binding_energy_eV": {"r²SCAN": 202.56, "HSE06": 202.5, "PBEsol": 202.59}, "shifts": [{"from": "free HfCl4's Cl bonded to Hf", "eV": {"r²SCAN": -3.57, "HSE06": -3.65, "PBEsol": -3.55}, "initial-state_part_in_r²SCAN_eV": -1.75, "final-state_part_in_r²SCAN_eV": -1.82}], "in_r²SCAN": {"bader_charge_without_and_with_the_hole_e": [-0.64, 0.06], "species'_gain_of_bader_electrons_with_the_hole": 0.25, "correction_for_the_hole's_images_already_included_eV": 2.25}}, {"line": "Cl 2p3/2", "atom": "Cl3", "which_is": "Cl in Cl3Hf, bonded to Hf", "atoms_like_it_with_itself": 1, "bond_lengths_ang": {"Hf": [2.28]}, "height_over_the_clean_face's_outermost_heavy_atom_ang": 3.5, "binding_energy_eV": {"r²SCAN": 204.71, "HSE06": 204.72, "PBEsol": 204.65}, "shifts": [{"from": "free HfCl4's Cl bonded to Hf", "eV": {"r²SCAN": -1.42, "HSE06": -1.43, "PBEsol": -1.49}, "initial-state_part_in_r²SCAN_eV": 0.14, "final-state_part_in_r²SCAN_eV": -1.56}], "in_r²SCAN": {"bader_charge_without_and_with_the_hole_e": [-0.55, 0.12], "species'_gain_of_bader_electrons_with_the_hole": 0.35, "correction_for_the_hole's_images_already_included_eV": 2.53}}, {"line": "Cl 2p3/2", "atom": "Cl4", "which_is": "Cl in Cl3Hf, bonded to Hf", "atoms_like_it_with_itself": 2, "bond_lengths_ang": {"Hf": [2.34]}, "height_over_the_clean_face's_outermost_heavy_atom_ang": 1.7, "binding_energy_eV": {"r²SCAN": 204.85, "HSE06": 204.85, "PBEsol": 204.77}, "shifts": [{"from": "free HfCl4's Cl bonded to Hf", "eV": {"r²SCAN": -1.27, "HSE06": -1.3, "PBEsol": -1.37}, "initial-state_part_in_r²SCAN_eV": 0.53, "final-state_part_in_r²SCAN_eV": -1.8}], "in_r²SCAN": {"bader_charge_without_and_with_the_hole_e": [-0.61, 0.05], "species'_gain_of_bader_electrons_with_the_hole": 0.28, "correction_for_the_hole's_images_already_included_eV": 2.29}}, {"line": "In 3d5/2", "atom": "In5", "which_is": "surface In bonded to 3 P, and to Cl of the species", "atoms_like_it_with_itself": 1, "bond_lengths_ang": {"P": [2.52, 2.54, 2.68], "species Cl": [2.38]}, "height_over_the_clean_face's_outermost_heavy_atom_ang": -0.3, "binding_energy_eV": {"r²SCAN": 449.29, "HSE06": 449.26, "PBEsol": 449.18}, "shifts": [{"from": "the substrate's own line", "eV": {"r²SCAN": 0.07, "HSE06": 0.08, "PBEsol": 0.06}, "initial-state_part_in_r²SCAN_eV": -0.22, "final-state_part_in_r²SCAN_eV": 0.29}], "in_r²SCAN": {"bader_charge_without_and_with_the_hole_e": [1.09, 1.27], "correction_for_the_hole's_images_already_included_eV": 2.09}}, {"line": "P 2p3/2", "atom": "P6", "which_is": "surface P bonded to 3 In, and to Hf of the species", "atoms_like_it_with_itself": 1, "bond_lengths_ang": {"In": [2.57, 2.61, 2.68], "species Hf": [2.48]}, "height_over_the_clean_face's_outermost_heavy_atom_ang": -0.3, "binding_energy_eV": {"r²SCAN": 133.63, "HSE06": 133.67, "PBEsol": 133.77}, "shifts": [{"from": "the substrate's own line", "eV": {"r²SCAN": 0.31, "HSE06": 0.33, "PBEsol": 0.26}, "initial-state_part_in_r²SCAN_eV": 0.02, "final-state_part_in_r²SCAN_eV": 0.29}], "in_r²SCAN": {"bader_charge_without_and_with_the_hole_e": [-1.12, -1.04], "correction_for_the_hole's_images_already_included_eV": 2.11}}], "agreement_of_the_functionals": {"shifts_whose_sign_they_agree_on": 5, "shifts_whose_sign_they_disagree_on": 0, "other_shifts_within_0.1_eV_of_zero_in_one_or_more": 1, "their_mean_span": "0.07 eV, or 5% of the shifts' mean size"}, "clean_face's_top_atoms'_binding_energies_in_r²SCAN_eV": ["P bonded to 3 In, 0.0 Å deep: 133.15", "In bonded to 3 P, 0.7 Å deep: 449.51"], "structure": {"about": "In Å, with z along the outward normal. The atoms with lines are numbered, and the rest of the species and the slab's nearest atoms follow.", "cell_ang": [[12.486, 0.0, 0.0], [0.0, 11.772, 0.0], [0.0, 0.0, 23.0]], "atoms": ["Hf1 0.00 0.00 0.00", "Cl2 2.00 -4.22 -0.04", "Cl3 -0.09 -1.37 1.83", "Cl4 1.92 1.33 0.01", "In5 2.36 -2.87 -1.97", "P6 0.08 -1.47 -2.00", "Cl -1.89 1.37 -0.05", "P 4.24 -1.24 -1.65", "P 2.16 -4.39 -4.00", "In -2.20 -2.60 -2.36", "In 0.08 0.10 -4.08", "In -2.01 3.33 -2.29", "In 2.14 3.35 -2.23"]}, "run_times": ["the ground state of a slab in VASP, in PBEsol and then r²SCAN, with its answer to a field (65 atoms): 1,191 s on 16 vCPUs (AMD EPYC).", "the ground state of a slab in VASP, in PBEsol and then r²SCAN and then HSE06 (65 atoms): 1,910 s on 16 vCPUs (Intel Xeon).", "a core hole of a slab in VASP, in PBEsol and then r²SCAN, 6 runs (65 atoms): 416 to 738 s each on 16 vCPUs (AMD EPYC, Intel Xeon).", "a core hole of a slab in VASP, in PBEsol and then r²SCAN and then HSE06, 6 runs (65 atoms): 925 to 1,958 s each on 16 vCPUs (AMD EPYC, Intel Xeon)."]}